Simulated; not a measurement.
{"material": "amorphous Hf₉₅Al₅ oxynitride with 50% N", "nominal_atomic_percent": {"Al": 1.94, "Hf": 36.82, "N": 30.62, "O": 30.62}, "how_its_cells_were_made": "The learned potential PET-MAD-S 1.6 cooled 6 melts of about 98 atoms (starting temperature 4400 to 4500 K) at 98 to 300 K/ps, with its pressure corrected to DFT's, to 45% of their starting temperature, and then to 300 K in a few ps. VASP, in r²SCAN+rVV10 without spin, then relaxed each glass's atoms and volume at 0 K. Springs kept the hot anions from pairing. So fast a quench leaves more disorder than a real glass has, and the composition may really crystallise or unmix.", "cell": "Number 2 of 6. One cell's values scatter about the glass's.", "atoms_in_the_cell": {"Al": 2, "Hf": 36, "N": 30, "O": 30}, "structure": {"method": "A learned potential's quench, last relaxed in r²SCAN+rVV10 by our DFT code.", "cubic_cell_side_angstrom": 10.788, "positions_angstrom": {"Al": [[6.85, 0.53, 4.03], [6.11, 10.03, 6.92]], "Hf": [[8.67, 0.41, 8.72], [8.92, 7.12, 7.84], [9.02, 3.72, 8.83], [5.26, 5.16, 9.32], [8.46, 1.84, 5.88], [0.8, 9.15, 8.59], [0.17, 4.14, 1.1], [1.22, 9.48, 3.03], [9.55, 8.44, 0.12], [3.31, 4.54, 6.66], [4.67, 2.13, 1.36], [4.94, 5.68, 1.98], [4.26, 9.18, 4.13], [1.12, 5.93, 8.72], [10.51, 1.96, 3.4], [2.57, 4.34, 3.71], [2.6, 3.58, 9.78], [4.03, 7.45, 7.43], [6.08, 8.34, 9.61], [3.67, 9.88, 0.55], [7.66, 3.22, 3.2], [3.42, 0.16, 8.52], [0.56, 1.8, 7.5], [9.03, 9.44, 5.66], [6.78, 8.48, 2.19], [7.76, 5.52, 0.29], [10.62, 4.43, 5.67], [6.15, 7.04, 5.2], [0.7, 0.9, 10.55], [9.63, 7.27, 3.21], [0.94, 7.54, 5.6], [5.09, 2.08, 6.01], [1.55, 6.95, 1.03], [8.41, 0.91, 1.26], [2.35, 0.93, 5.22], [5.99, 2.12, 9.17]], "N": [[0.94, 3.58, 3.02], [10.04, 10.03, 9.73], [2.71, 8.61, 1.79], [5.68, 6.4, 0.18], [5.15, 8.65, 5.95], [6.58, 2.35, 4.72], [9.52, 4.74, 10.52], [4.67, 5.9, 5.96], [10.26, 8.39, 7.05], [7.48, 1.21, 10.23], [2.04, 10.16, 10.04], [5.19, 0.73, 7.61], [8.59, 0.98, 3.52], [0.45, 7.55, 9.9], [9.18, 3.46, 4.5], [7.29, 10.65, 5.69], [10.49, 8.8, 4.28], [10.04, 5.47, 7.66], [3.31, 2.87, 5.31], [5.35, 7.3, 3.25], [1.58, 5.19, 10.61], [7.1, 4.28, 9.4], [10.17, 1.92, 9.27], [4.28, 8.99, 8.88], [2.33, 8.8, 4.65], [3.31, 5.62, 8.53], [4.54, 3.51, 10.5], [1.91, 0.1, 7.05], [1.77, 5.42, 5.39], [9.71, 0.38, 6.8]], "O": [[6.94, 4.82, 2.11], [4.89, 3.43, 7.61], [7.57, 2.13, 7.72], [2.92, 5.83, 2.25], [8.16, 7.38, 9.77], [3.58, 0.57, 1.9], [7.81, 7.54, 6.31], [1.27, 0.58, 3.59], [10.11, 6.24, 4.83], [0.1, 5.97, 2.05], [8.25, 9.68, 1.21], [4.34, 3.71, 2.62], [10.53, 0.66, 1.51], [5.86, 6.86, 8.26], [2.14, 1.75, 9.01], [1.52, 2.65, 0.49], [5.6, 9.14, 0.62], [5.98, 10.05, 3.15], [7.21, 9.55, 8.33], [0.69, 2.25, 5.44], [9.28, 2.89, 1.78], [6.55, 1.79, 1.98], [1.51, 3.86, 7.86], [8.36, 7.14, 1.52], [7.9, 8.11, 3.9], [4.56, 0.92, 10.28], [9.77, 3.1, 6.98], [0.02, 8.37, 1.72], [1.92, 7.63, 7.47], [4.26, 0.34, 4.9]]}}, "density": {"method": "The volume that VASP's r²SCAN+rVV10 gave after the learned potential's quench.", "known_error": "It was 4% from the measured density (root mean square) in 45 oxide glasses and dense films.", "g_per_cm3": 9.76}, "thermal_conductivity": {"method": "Calculated by the harmonic theory of Allen and Feldman, in r²SCAN+rVV10 without spin, by our plane-wave PAW DFT code. That relaxed the cell's atoms again at its volume, to 0.003 eV/Å, and found its force constants by perturbation theory, at 500 eV and Γ. They were interpolated to 4×4×4 wavevectors, with the long-ranged forces of the Born charges. A mode's diffusivity sums its couplings to the others by the heat flux, and we gave that sum's delta function a Gaussian's standard deviation of 1.2 meV, which is four spacings of the lower half of the modes. The modes have Bose–Einstein statistics, and the structure is frozen at every temperature. Anharmonicity, the long free paths of sound waves, any electrons' heat and a film's interfaces are left out.", "known_error": "It usually reads low, and it failed its check on films. For about 55 bulk oxide glasses at room temperature, it gave a median 0.8 of the measured value, and 0.65 to 1.1 for eight in ten. About a quarter of those were measured as diffusivities, which we multiplied by our own heat capacities. For 19 oxide and nitride films the median was 0.8 too, but that range was 0.5 to 1.6, and it predicted the changes between one laboratory's films no better than assuming none. In–Zn and In–Ga–Zn oxides read 0.45 to 0.75, and no oxide of Hf or Zr could be checked. Other temperatures are nearly unchecked, and the cold values can be much lower still, as Si₃N₄'s was at 100 K.", "at_300_k_w_per_m_k": 0.805, "along_x_y_and_z_at_300_k_w_per_m_k": [0.802, 0.777, 0.836], "by_temperature_w_per_m_k": {"100 K": 0.406, "150 K": 0.548, "200 K": 0.66, "250 K": 0.744, "300 K": 0.805, "400 K": 0.883, "500 K": 0.927, "600 K": 0.954}}, "dielectric_response": {"method": "Perturbation theory in r²SCAN+rVV10 by our DFT code, on a shifted 2×2×2 mesh, with the ions' part from the harmonic modes at Γ. One soft mode can dominate that part in a cell.", "known_error": "These weren't themselves checked against measurements. In 356 oxide cells both constants were a median 2% above those of a method in VASP, whose static constant erred by about 25% against measured oxides. That one was 1.6 to 1.8 times too high for five of nine films with much La or Zr, and only 0.4 to 0.6 of the four highest measured constants, those of Nb₂O₅, SrTa₂O₆, LaLuO₃ and a bismuth borate.", "electronic_dielectric_constant": 5.95, "static_dielectric_constant": 23.8, "mean_born_charges_e": {"Al": 2.99, "Hf": 4.86, "N": -3.31, "O": -2.72}}, "notes_on_the_results": {"remarks": ["2 of the 6 melts showed Bragg peaks at first, and ended amorphous only when cooled again, faster."]}, "run_times": ["r²SCAN+rVV10 relaxation, perturbation theory with a field and Allen–Feldman sums in our DFT code (98 atoms): 929 s on 16 vCPUs (AMD EPYC)."]}